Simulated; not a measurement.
{"formula": "CuCr2O4", "space_group": "I4_1/amd", "property": "relaxed structure and formation energy", "method": {"name": "r²SCAN+U (U = 1 eV on Cr)", "program": "dft", "known_error": "On oxides and halides with a U in our tests, it missed measured formation enthalpies by 0.03 eV per atom and volumes by 1% on average. Its competing phases and elements may have used any of our builds. Put on one zero, their energies agreed within 0.13 meV per atom in nine of ten, but about one magnetic run in fifty ended in another state."}, "notes": ["The hull is built from a list of measured and predicted phases of these elements, in the same method. Most of those were relaxed by a learned potential and then loosely by DFT, which in a few left the potential's cell as it was.", "The energies of the metals with a U, and of O₂, F₂ and Cl₂, each have a shift that is fitted to measured formation enthalpies.", "The formation energy is relative to fcc Cu, Cr's fitted energy and O₂'s fitted energy.", "r²SCAN binds monovalent Cu in oxides too weakly against divalent Cu and the metal, by about 0.1 eV for each Cu atom in our test against measurement. So it makes Cu₂O unstable against CuO and Cu, though the real one is stable.", "r²SCAN+U can choose the wrong magnetic order, or give one to a crystal that really has none."], "caution": "Some of these results are doubtful; see the notes after them.", "structure": {"origin_choice": 2, "cell": {"a": 6.034, "c": 7.817}, "sites": [["Cu", "4a", 0, 0.75, 0.125], ["Cr", "8d", 0, 0, 0.5], ["O", "16h", 0, 0.0357, 0.2483]], "relaxed_in": "r²SCAN+U (U = 1 eV on Cr)", "before_relaxation": {"source": "a measured one from the Crystallography Open Database", "space_group": "I4_1/amd", "origin_choice": 2, "cell": {"a": 6.034, "c": 7.789}, "sites": [["Cu", "4a", 0, 0.75, 0.125], ["Cr", "8d", 0, 0, 0.5], ["O", "16h", 0, 0.0328, 0.248]]}}, "values": {"formation_energy_eV_per_atom": -1.922, "energy_above_hull_meV_per_atom": 15, "band_gap_eV": 0.13, "gap_is_direct": false, "least_direct_gap_eV": 0.27, "density_g_per_cm3": 5.4, "volume_Å3_per_atom": 10.16, "magnetic_order": "ferrimagnetic", "kind_of_order_is_decided_in_this_method": true, "net_moment_μB_per_formula_unit": 5.0, "dimensions_of_bonding": 3, "is_polar": false, "nearest_neighbours_Å": {"Cu–O": 1.97, "Cr–O": 1.98}, "neighbours": {"Cu": "4 O at 1.97 Å [CuO₄ tetrahedron, angles 104 to 122°]", "Cr": "6 O (2 at 1.98 and 4 at 1.99 Å) [CrO₆ octahedron, angles 81 to 99°]", "O": "1 Cu at 1.97 Å and 3 Cr (1 at 1.98 and 2 at 1.99 Å)"}, "shortest_distances_of_other_pairs_Å": {"Cr–Cr": 2.89, "Cu–Cr": 3.3, "Cu–Cu": 3.59}, "lowest_mixture_of_other_formulas": [{"formula": "Cr2O3", "space_group": "R-3c", "share_of_atoms": 0.714, "formation_energy_eV_per_atom": -2.375, "structure_is_from": "the Materials Project"}, {"formula": "CuO", "space_group": "C2/c", "share_of_atoms": 0.286, "formation_energy_eV_per_atom": -0.845, "structure_is_from": "the Materials Project"}], "energy_above_that_mixture_meV_per_atom": 15}, "measured": ["Measured at 295 K: a = 6.034 Å and c = 7.789 Å (Dollase and O'Neill, Acta Crystallographica C, 1997; COD 2006190). The relaxed volume is 0.4% larger. In the measured cell, the relaxed fractional coordinates put every atom within 0.02 Å of its measured place.", "The measured magnetic order is ferrimagnetic, in a noncollinear pattern of Cu and Cr moments, at 11 K, by neutron diffraction, on a powder (Tomiyasu et al., arXiv:1803.06447, 2018).", "The measured net moment is 0.725 μB per formula unit, at 2 K, by SQUID magnetometry, on a powder (Suchomel et al., arXiv:1206.5760, 2012).", "The measured ordered moment of its Cr atoms is 2.61 μB, the total of its ferrimagnetic and antiferromagnetic components, at 2 K, by neutron diffraction, on a powder (Reehuis et al., 2015).", "The measured ordered moment of its Cu atoms is 0.85 μB, at 2 K, by neutron diffraction, on a powder (Reehuis et al., 2015).", "The measured Curie temperature is about 130 K, by magnetic susceptibility, on a powder (Suchomel et al., arXiv:1206.5760, 2012).", "The measured direction of the moments is in the basal plane, at 11 K, by neutron diffraction, on a powder (Tomiyasu et al., arXiv:1803.06447, 2018).", "The measured bulk modulus is 152 GPa, at room temperature, by x-ray diffraction under pressure, on a powder (Efthimiopoulos et al., The Journal of Physical Chemistry C, 2017).", "A real order can be non-collinear, or repeat over a longer distance than any of the few arrangements that are calculated.", "A measured moment includes the orbital part, which a calculation without spin–orbit coupling leaves out.", "An ordered moment that is measured by neutrons includes the orbital part, and in an antiferromagnet is lowered by zero-point fluctuations of the spins, while a calculated one is the spin within a sphere.", "Measured: density 5.4 g/cm³ (tetragonal, 298 K).", "Measured: density 5.4 g/cm³ (tetragonal spinel).", "Measured: formation enthalpy -1293 kJ/mol (298 K).", "Measured: saturation moment per atom 0.071 μB (tetragonally distorted normal spinel, approximate value).", "Measured: volume 10.13 Å³/atom (295 K, diffraction)."], "notes_on_the_results": {"notes": ["DFT reaches this structure both by itself and after a learned potential has taken the relaxation's first steps. No distortion of lower symmetry was looked for, except any that an order of spins or orbitals brings, so the crystal may be unstable against one.", "Through its 4 O, Cu shares corners with 12 Cr. Through its 6 O, Cr shares edges with 6 Cr, and corners with 6 Cu.", "No other structure of this formula was found to lie lower.", "The relaxed crystal is itself among the listed phases, one from the Materials Project, and the Materials Project or the COD lists a sample in its space group.", "The gap depends on the magnetic order: on the k-points of the final runs in r²SCAN+U, an order with opposed spins at +4.4 meV per Cu or Cr atom has a gap about 0.4 eV wider than the given order's.", "Occupations of the d shells' natural orbitals, out of 1 for each spin, with U = 1 eV on Cr: Cr, majority 0.98, 0.97, 0.95, 0.33, 0.32 and minority 0.25, 0.24, 0.10, 0.09 × 2.", "The electrons with a U may settle in several states, and this is the lowest that a search found in this cell.", "The band gap is indirect, from a point near k = (0.35, 0.35, 0.38) to Γ. Both edges of the gap belong to the majority spin. The least direct gap within one spin lies at a point near k = (0.22, 0.22, 0.22). Here k is in the reciprocal axes of the conventional cell.", "The crystal has moments on Cu, which has no U, and in our tests on such compounds so narrow a gap in r²SCAN+U was typically a seventh of HSE06's."]}, "run_times": {"relaxation_and_ground_state": ["r²SCAN+U single point, 20 runs: from 7 s (14 atoms, 45 k-points, spin-polarised, light settings) to 44 s (28 atoms, 64 k-points, spin-polarised, light settings) on 4 vCPUs, summing to 6.9 min.", "r²SCAN+U single point, 12 runs (spin-polarised): from 11 s to 22 s (both of those: 28 atoms, 64 k-points, light settings) on 16 vCPUs (AMD EPYC), summing to 3.2 min.", "r²SCAN+U search for the lowest filling of the orbitals, 3 runs (14 atoms, 16 k-points, spin-polarised, light settings): 7 to 37 s each on 4 vCPUs, summing to 80 s.", "r²SCAN+U single point, 3 runs (14 atoms, spin-polarised): from 21 s (75 k-points) to 22 s (5×5×5 k-mesh, light settings) on 4 vCPUs, summing to 65 s.", "r²SCAN+U relaxation, 3 runs (spin-polarised): from 15 s (14 atoms, 7×7×7 k-mesh, 7 steps) to 36 s (28 atoms, 64 k-points, 7 steps) on 16 vCPUs (AMD EPYC), summing to 67 s.", "r²SCAN+U relaxation (14 atoms, 75 k-points, spin-polarised, 6 steps): 20 s on 4 vCPUs (AMD EPYC).", "r²SCAN+U single point with band energies, 2 runs (14 atoms, 7×7×7 k-mesh, spin-polarised): 8 s (bands at 23 k-points) and 13 s (bands at 95 k-points) on 16 vCPUs (AMD EPYC).", "r²SCAN+U single point with band energies (14 atoms, 7×7×7 k-mesh, bands at 10 k-points, spin-polarised): 21 s on 4 vCPUs (AMD EPYC).", "Together these used 1.9 vCPU-hours."]}}